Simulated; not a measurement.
{"formula": "Mg2Zn3SeS4", "space_group": "I-4m2", "property": "point defect", "of": {"defect": "S on Se's site"}, "method": {"name": "DD-RSH-CAM supercell at one k-point, with the atoms held where r²SCAN left them after a search in PBEsol, and corrected for its size", "program": "VASP 6.6.1, with our DFT code for the band gap and the permittivities, and pydefect 0.10.1 for the correction"}, "notes": ["Charges from +2 to −2 were calculated, in a supercell of 90 atoms whose images lie 11.7 Å apart. There, at one mean-value k-point, away from Γ, VASP relaxed 16 defect structures with PBEsol, and then, with r²SCAN, the best at each charge that the defect held. A relaxation stops, often at its first step in the second functional, once it is predicted to gain under 4 meV more in the first or 8 meV in the second, and that gain is counted. One that runs out of steps may have up to 50 meV left. The size correction (after Kumagai and Oba) uses a static permittivity of 7.5 to 7.9 by axis.", "An electron that might trap itself beside it wasn't sought. Only the nearest neighbours are listed, so longer bonds may be left out.", "The remaining notes are on the crystal's structure and ground state.", "The gap in r²SCAN is typically 20 to 30% too narrow, by our tests."], "caution": "Some of these results are doubtful; see the notes after them.", "values": {"host_band_gap_eV": 4.25, "stable_charges": [2, 0], "further_charges_may_be_stable": true, "transition_levels": [{"charges": "+2/0", "above_valence_band_eV": 0.02, "below_conduction_band_eV": 4.23}]}, "structure": {"cell": {"a": 3.917, "c": 27.898}, "sites": [["Mg", "4e", 0, 0, 0.1925], ["Zn", "2a", 0, 0, 0], ["Zn", "4e", 0, 0, 0.4066], ["Se", "2c", 0, 0.5, 0.25], ["S", "4f", 0, 0.5, 0.0467], ["S", "4f", 0, 0.5, 0.6403]], "relaxed_in": "r²SCAN", "starting_structure": "a calculated one, made by putting other elements into a structure from the Materials Project or the Crystallography Open Database and relaxing it with the learned potential PET-OMat"}, "ground_state": {"method": "r²SCAN", "program": "our DFT code", "energy_above_hull_meV_per_atom": 41, "magnetic_order": "none"}, "notes_on_the_results": {"notes": ["VASP then ran DD-RSH-CAM on two of the defect's structures and on the perfect cell, with the atoms held. Those are the states that were stable in r²SCAN or might become so, and the hybrid hasn't tested any other charge. The valence-band top is the perfect cell's highest level, moved by r²SCAN's step from its k-point to the true top, and the gap of 4.3 eV is DD-RSH-CAM's by our DFT code. DD-RSH-CAM's share of exact exchange falls from 100% at short range to 21% at long range, which is the inverse of the crystal's electronic permittivity, and is half way between at 0.4 Å.", "As the Fermi level rises through the gap, the defect's charge goes from +2 to 0. (+2/0) lies 0.02 eV above the valence-band top and 4.23 eV below the conduction-band bottom. It takes more than one electron at once, and there the charge +1 lies at most 0.02 eV higher (which is what a free hole adds to the charge of 0), so the size of any negative U isn't known. No negative state was found to be stable in the gap.", "Counting from the valence-band top, the study from r²SCAN's energies, in HSE06's gap of 3.5 eV, has no level in the gap.", "At a charge of 0, it has 4 Mg at 2.44 Å, where Se had 4 Mg at 2.53 Å. At a charge of +2, it has 4 Mg at 2.33 to 2.45 Å, where Se had 4 Mg at 2.53 Å, and 2 S atoms have moved 0.9 Å off their sites, and two S have formed a bond of 2.14 Å.", "That near the valence-band top, and at so high a charge, (+2/0) may not lie in the gap at all, given the error of the correction for the cell's size."], "on_the_method": {"known_error": "This sort of defect wasn't checked systematically, but donors' levels deeper than 0.1 eV were 0.4 eV from measured ones on average, and anion vacancies' 0.2 eV."}}, "run_times": {"this_property": ["Our DFT code, r²SCAN DFPT permittivity and Born charges with their ground state (10 atoms, 81 k-points, further k-points of its own for the field's response): 20 s on 16 vCPUs (AMD EPYC).", "Our DFT code, RPA@r²SCAN dielectric matrix at one q-point with its ground state (10 atoms, 9 k-points, 893 empty bands, 150 eV screening cutoff): 32 s on 16 vCPUs (AMD EPYC).", "Our DFT code, DD-RSH-CAM single point (10 atoms, 49 k-points): 41 s on 16 vCPUs (AMD EPYC).", "Our DFT code, DD-RSH-CAM's screened stand-in single point with band energies (10 atoms, 49 k-points, bands at 2 k-points): 58 s on 16 vCPUs (AMD EPYC).", "Our DFT code, r²SCAN single point (10 atoms, 49 k-points): 7 s on 4 vCPUs (AMD EPYC).", "Our DFT code, HSE06 single point with band energies (10 atoms, 49 k-points, bands at 2 k-points): 62 s on 16 vCPUs (AMD EPYC).", "Our DFT code, r²SCAN single point with band energies (10 atoms, 144 k-points, bands at 4 k-points): 10 s on 4 vCPUs (AMD EPYC).", "Our DFT code, r²SCAN DFPT Γ-point phonons, permittivity and Born charges with their ground state (10 atoms, 81 k-points, further k-points of its own for the field's response): 51 s on 4 vCPUs (AMD EPYC 9R45).", "pydefect, finite-size charge corrections, 19 runs: 2 to 5 s each on 4 vCPUs (AMD EPYC), summing to 55 s.", "Its runs, timed or not, include those on the perfect crystal, and the semilocal search for the defect's structures."]}}